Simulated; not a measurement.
{"material": "MgEr on AlGaN₂(000-1)", "family": "contacts to nitride semiconductors", "design": {"semiconductor": "AlGaN2", "face": "(000-1)", "contact": "MgEr"}, "name": "MgEr on AlGaN₂(000-1)", "semiconductor": "AlGaN2", "semiconductor_face": "(000-1)", "contact": "MgEr", "contact_structure": "relaxed from COD 1524576", "contact_space_group": "Pm-3m", "spin": "none, so any magnetic order is left out", "terminating_element": null, "segregated_element": null, "method": "Periodic cells of alternating semiconductor and contact, each with two interfaces and its own orientation of the contact, which takes the strain. The learned potential PET-MAD chose each cell's endings and arrangement. Our DFT code then relaxed all but the semiconductor's middle in r²SCAN (PAW, 480 eV). That build's own runs of the bulk crystals set its energies and levels against tables of the crystals' lattices, energies of formation and HSE06 band edges. A barrier joins r²SCAN's Fermi level to the bulk's HSE06 band edges through the electrostatic potential in that middle, with spin–orbit coupling in the valence edge. It is the named face's, and the interface energy is the mean of that face's and the opposite one's. The interface energy is against the bulk semiconductor and the strained contact, whose strain energy is the learned potential's, at the chemical potentials given, which are in the middle of any range that is left free, and against the pure element for any added atoms. That with no reservoir has each cell at the potentials that favour it least, of those that the two crystals allow with the difference between the two mixed elements held as given. A relaxation has settled once its forces are under 0.12 eV/Å and the next step promises under 0.03 eV, or once they are under 0.35 eV/Å and two steps have gained under 0.03 eV.", "check_against_measurements": {"summary": "This method failed its comparison with measurements on such contacts. Against published electron barriers of 13 contacts on GaN and AlN, it was 1.16 eV off (root mean square), though studies of n-type and p-type layers differ by more than that among themselves. Within one study, the difference between two contacts was 1.00 eV off, which is worse than the 0.42 eV of predicting none. AlGaN₂, BN, most compounds and interface energies are unchecked. That comparison came before the search was made to favour stoichiometric faces, and a rerun of most of its cases was still worse than predicting none. The calculated gaps of GaN and AlN are 3.15 and 5.61 eV, against a measured 3.43 (Liu et al., MRS Proceedings) and 6.02 (Physical Review B 82, 075208, 2010). So these values are this method's, and aren't known to be a real contact's.", "properties": {}}, "notes": ["across this face the ordered alloy is a stack of pure planes, and each face is tried with only three of its four endings, so which parent compound's layer the contact meets, and a surplus of up to a plane, needn't be a preference", "on this polar face the barrier is rough, as the potential's slope in the semiconductor's middle is followed in a straight line to the face", "the 4f electrons of Er are held in the core, as for a trivalent atom", "every interface is clean and at 0 K; the search lets the outer 3 to 4 Å of each crystal mix, which for a reactive metal can take up most or all of the contact, as that may be only 11 Å thick", "the search is short and can miss the lowest arrangement, and the barriers have no image lowering or band bending", "the k-mesh is shifted to leave out the zone's centre, so states at a band's very edge aren't sampled; a negative barrier means that the Fermi level lies in the band, and its size is rough", "VASP supplied the band edges' small steps from the k-mesh to the true extrema, and the spin–orbit shift", "the learned potential was given Y in place of Er", "the two mixed elements' chemical potentials differ as the energies of formation of AlN and GaN do, or as nearly as the contact allows", "in choosing the cells, any more or less N than a stoichiometric face has was priced at whichever end of the semiconductor's range of chemical potentials favours it least", "AlGaN₂ is an ordered crystal, which stands for the alloy with equal parts", "the search could add or remove outer atoms, so the element that meets the contact needn't be the one that usually ends this face"], "caution": "Some of these results are doubtful; see the notes after them.", "electron_barrier_eV": 1.3, "hole_barrier_eV": 2.89, "hse06_band_gap_eV": 4.18, "interface_energy_J_per_m2": -1.64, "interface_energy_with_no_reservoir_J_per_m2": -0.81, "values_are": "means over the cells", "cells_without_a_result": 0, "barrier_standard_error_eV": 0.27, "barrier_standard_error_is": "from the 0.27 eV by which such a contact's cells usually scatter", "chemical_potentials_against_the_elements_eV": {"Al": -2.6, "Ga": -0.65, "N": -0.65, "Mg": -0.08, "Er": -0.08}, "cells": [{"contact_face": "(111)", "contact_strains_percent": [2.4, 2.4], "area_angstrom2": 25.7, "formula": "Al11Er6Ga12Mg5N27", "electron_barrier_eV": 1.3, "hole_barrier_eV": 2.89, "interface_energy_J_per_m2": -1.64, "rough_electron_barrier_at_the_opposite_face_eV": 2.04, "k_mesh": [6, 6, 1], "largest_force_eV_per_angstrom": 0.084, "relaxation_settled": true, "thickest_mixed_layer_angstrom": 1.6, "contact_atoms": 11, "contact_atoms_over_3.6_angstrom_from_the_semiconductors": 3, "structure_from_the_learned_potential": {"lattice_angstrom": [[4.718, 2.724, 0.0], [-4.718, 2.724, 0.0], [4.841, 0.177, 31.708]], "species": ["N", "N", "Mg", "N", "Er", "Ga", "N", "N", "N", "Ga", "Ga", "Al", "Al", "Al", "N", "N", "N", "Ga", "Ga", "Ga", "N", "N", "N", "Al", "Al", "Al", "N", "N", "N", "Ga", "Ga", "Ga", "N", "N", "N", "Al", "Al", "Al", "N", "N", "N", "Ga", "Ga", "Ga", "N", "N", "N", "Al", "Al", "Er", "N", "N", "N", "Mg", "Er", "Mg", "Er", "Mg", "Er", "Mg", "Er"], "cartesian_positions_angstrom": [[1.456, 1.289, -12.023], [0.498, 4.035, -11.885], [-2.93, 2.442, -10.689], [-1.466, 1.096, -10.052], [0.426, 2.379, -10.296], [-1.552, 0.904, -8.107], [1.604, 2.706, -7.367], [-0.015, 0.07, -7.259], [-1.599, 2.677, -7.263], [-3.105, 3.537, -8.175], [-0.018, 3.668, -7.397], [-1.615, 2.69, -5.361], [0.0, 0.063, -5.36], [1.623, 2.694, -5.402], [-3.14, 3.638, -4.805], [-1.58, 0.901, -4.8], [0.008, 3.629, -4.917], [-3.145, 3.632, -2.846], [-1.573, 0.908, -2.846], [0.0, 3.632, -2.846], [-1.573, 2.724, -2.178], [0.0, 0.0, -2.178], [1.573, 2.724, -2.178], [-1.573, 2.724, -0.286], [0.0, 0.0, -0.286], [1.573, 2.724, -0.286], [-3.145, 3.632, 0.286], [-1.573, 0.908, 0.286], [0.0, 3.632, 0.286], [-3.145, 3.632, 2.252], [-1.573, 0.908, 2.252], [0.0, 3.632, 2.252], [-1.573, 2.724, 2.919], [0.0, 0.0, 2.919], [1.573, 2.724, 2.919], [-1.572, 2.725, 4.809], [0.001, 0.0, 4.81], [1.574, 2.724, 4.797], [-3.145, 3.638, 5.392], [-1.578, 0.905, 5.392], [0.005, 3.629, 5.392], [3.11, 3.614, 7.34], [0.034, 3.612, 7.34], [1.574, 0.949, 7.34], [-0.001, 0.001, 7.977], [-1.573, 2.725, 7.984], [1.572, 2.725, 8.117], [-0.001, 0.002, 9.808], [-1.573, 2.727, 9.823], [1.572, 2.727, 10.507], [-1.158, 1.155, 10.749], [-3.142, 3.15, 10.748], [-0.422, 3.872, 10.75], [0.001, 0.003, 12.213], [-1.571, 2.728, 12.542], [1.579, 2.719, 14.285], [-0.0, -0.006, 15.343], [-1.561, 2.742, 16.265], [1.646, 2.77, 17.931], [0.363, 0.003, 18.442], [-1.242, 2.721, 19.785]]}, "structure_relaxed_in_r2scan": {"lattice_angstrom": [[4.718, 2.724, 0.0], [-4.718, 2.724, 0.0], [4.96, 0.411, 31.433]], "species": ["N", "N", "Mg", "N", "Er", "Ga", "N", "N", "N", "Ga", "Ga", "Al", "Al", "Al", "N", "N", "N", "Ga", "Ga", "Ga", "N", "N", "N", "Al", "Al", "Al", "N", "N", "N", "Ga", "Ga", "Ga", "N", "N", "N", "Al", "Al", "Al", "N", "N", "N", "Ga", "Ga", "Ga", "N", "N", "N", "Al", "Al", "Er", "N", "N", "N", "Mg", "Er", "Mg", "Er", "Mg", "Er", "Mg", "Er"], "cartesian_positions_angstrom": [[1.437, 1.051, -11.929], [0.462, 3.809, -11.89], [-3.053, 2.208, -10.546], [-1.496, 0.961, -10.037], [0.36, 2.17, -10.29], [-1.55, 0.901, -8.056], [1.596, 2.714, -7.344], [-0.01, 0.066, -7.219], [-1.541, 2.696, -7.263], [-3.089, 3.562, -8.048], [0.002, 3.725, -7.832], [-1.57, 2.715, -5.379], [-0.003, 0.019, -5.354], [1.581, 2.718, -5.415], [-3.136, 3.638, -4.804], [-1.584, 0.907, -4.795], [0.009, 3.63, -4.812], [-3.145, 3.632, -2.846], [-1.573, 0.908, -2.846], [0.0, 3.632, -2.846], [-1.573, 2.724, -2.178], [0.0, 0.0, -2.178], [1.573, 2.724, -2.178], [-1.573, 2.724, -0.286], [0.0, 0.0, -0.286], [1.573, 2.724, -0.286], [-3.145, 3.632, 0.286], [-1.573, 0.908, 0.286], [0.0, 3.632, 0.286], [-3.145, 3.632, 2.252], [-1.573, 0.908, 2.252], [0.0, 3.632, 2.252], [-1.573, 2.724, 2.919], [0.0, 0.0, 2.919], [1.573, 2.724, 2.919], [-1.573, 2.724, 4.815], [-0.0, -0.0, 4.815], [1.572, 2.724, 4.801], [-3.146, 3.64, 5.388], [-1.58, 0.904, 5.387], [0.007, 3.628, 5.388], [3.111, 3.613, 7.346], [0.032, 3.612, 7.347], [1.572, 0.946, 7.347], [-0.001, -0.0, 7.966], [-1.574, 2.723, 7.964], [1.572, 2.724, 8.117], [-0.001, -0.0, 9.812], [-1.573, 2.723, 9.813], [1.572, 2.724, 10.492], [-1.185, 1.139, 10.712], [-3.14, 3.179, 10.711], [-0.396, 3.852, 10.708], [0.001, -0.003, 12.206], [-1.577, 2.725, 12.492], [1.554, 2.697, 14.226], [-0.043, -0.046, 15.245], [-1.615, 2.698, 16.14], [1.667, 2.739, 17.828], [0.454, -0.015, 18.222], [-1.176, 2.696, 19.664]]}}], "notes_on_the_results": {"notes": ["in cell 1 one or more of the contact's atoms have at least four N neighbours, as in their nitride, which the mixed layer's thickness can miss; the barrier is that of this reacted interface", "in cell 1 the two interfaces together hold much more N than the semiconductor's formula gives, as the search could add and remove atoms; a real contact with less N to draw on could have another barrier", "in its cell the two crystals have mixed, so the interface isn't abrupt: the barrier there is that of the mixed layer found, and not of the contact's own crystal and face, and the interface energy includes the heat of that reaction, as far as this thin cell and short search let it go", "the search could add or remove atoms at the chemical potentials given, as if from a reservoir, and the interface energy includes what that gained; had the two crystals been their only source, with pure elements left over or the alloy's proportions shifted, the same cells would give −0.81 J/m², or less if those elements reacted in turn", "the bulk lattices, and any relaxation that isn't's, with its printed forces, are from older builds, which hold a lanthanide's 4f shell in the core by other PAW files: pslibrary's, with an added f projector"]}, "run_times": ["structure search with the learned potential PET-MAD, 2 runs (61 to 108 atoms): 331 to 514 s each on 16 vCPUs (AMD EPYC).", "r²SCAN relaxation in our DFT code (61 atoms): 150 s on 16 vCPUs (Intel Xeon).", "r²SCAN single point of a contact's cell in our DFT code (61 atoms): 31 s on 16 vCPUs (AMD EPYC).", "r²SCAN single point of the bulk semiconductor in our DFT code (4 atoms): 4 s on 16 vCPUs (AMD EPYC).", "r²SCAN single points of the bulk references in our DFT code, 3 runs (2 to 4 atoms): 4 to 7 s each on 8 vCPUs (AMD EPYC, Intel Xeon).", "r²SCAN single points of the bulk references in our DFT code, 4 runs (1 to 4 atoms): 4 to 7 s each on 16 vCPUs (AMD EPYC, Intel Xeon)."]}